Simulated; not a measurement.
{"molecule": "MoH2Cl4", "what": "The cross section and rate for the ionisation of tetrachlorodihydridomolybdenum by electrons, with its polarisability, in the gas", "formula": "H2Cl4Mo", "about": "Each species is calculated as one molecule in vacuum, in its lowest form found. Molecules are chosen to fill series, and some have never been made.", "series": ["The ions of MoHₙCl4, in the gas", "The ions of MoH₆₋ₙClₙ, in the gas", "The ions of MoH2Clₙ, in the gas"], "method": {"structure": "The lowest form found of the neutral, a singlet, from starts that the learned potential OrbMol-v2 proposed. It was relaxed in ωB97X-D3(BJ), in PySCF.", "cross_section": "The binary-encounter-Bethe (BEB) model of Kim and Rudd (Phys. Rev. A 50, 3954), a formula with no fitted constant, on the binding and kinetic energies of Hartree–Fock orbitals from PySCF 2.15.1. Those are in def2-TZVP. The level with the largest share (95%) of the orbital that ωB97X-D3(BJ)'s ion lacks is moved to ωB97M-V's vertical ionisation energy, as is any that lies above that, and the others keep Hartree–Fock's energies, which are often too deep. The rates depend strongly on those levels, so they're rougher than the peak. It's the total over all the ions that a collision gives, but leaves out excitation followed by autoionisation. Orbitals of like energies are listed together. Atoms beyond Ne have that basis uncontracted, and SBKJC core potentials, after Huo and Kim (Chem. Phys. Lett. 319, 576). Ionisation from those cores is left out.", "on_G₀W₀'s_levels": "The same sum, on ωB97X-D3(BJ)'s orbitals in that basis, with their binding energies from PySCF's G₀W₀ (density-fitted, by analytic continuation), and with no level moved. Each estimates a band of the photoelectron spectrum, without spin–orbit coupling, though beyond about 20 eV a real band often breaks up into satellites. Levels that DFT puts deeper than 40 eV only keep DFT's energies, and are marked so. A level's make-up is Löwdin's, in the free atoms' orbitals.", "dipole_and_polarisability": "ωB97M-V without its VV10 term, in PySCF, with all electrons in x2c-TZVPPall and diffuse functions. The polarisability is the electronic part alone, from the dipole in small static fields."}, "checks_against_measurements": ["On 1 measured peak cross section of a transition metal's compound, BEB on Hartree–Fock's levels is off by 0.30 Å² (2.0%), but that is too few to judge. BEB on G₀W₀'s levels is off by 9.7%.", "The rates, and the cross sections away from the peak, aren't checked.", "On 23 measured first photoelectron bands of transition metals' compounds (mostly closed shells), G₀W₀ is off by a mean of 0.25 eV (2.6%) and at most 0.7 eV, which passes the limit of 5% that was set beforehand. Their deeper levels aren't checked.", "On 16 measured polarisabilities (of hydrides, halides, three metallocenes and OsO4), ωB97M-V is off by a mean of 0.31 Å³ (3.6%), which passes the limit of 6% that was set beforehand, as do its trends. It had no case like this one, so this counts as unchecked."], "vertical_ionisation_energy_eV": {"ωB97M-V": 10.39, "PBE0-D3(BJ)": 10.06, "r²SCAN-D4": 9.8, "B2GP-PLYP-D3(BJ)": 10.05, "CCSD(T)": 10.25}, "Hartree–Fock_orbitals_[binding_eV,kinetic_eV,electrons]": [[11.5, 31.8, 2, "moved to the ionisation energy"], [12.2, 25.5, 2], [12.6, 25.3, 6], [13.6, 23.1, 2], [14.3, 24.3, 4], [14.6, 25.4, 2], [15.3, 22.3, 2], [15.5, 28.4, 2], [16.4, 33.6, 2], [16.5, 25.0, 2], [17.4, 27.4, 2], [29.7, 16.1, 6], [30.6, 14.9, 2], [55.7, 50.4, 6], [87.3, 33.2, 2]], "BEB_cross_section_Å²": {"12 eV": 0.197, "15 eV": 1.66, "20 eV": 5.78, "30 eV": 11.4, "50 eV": 15.9, "70 eV": 16.8, "100 eV": 16.3, "200 eV": 12.8, "500 eV": 7.42, "1000 eV": 4.48}, "its_peak": {"eV": 73, "Å²": 16.8}, "BEB_rate_coefficient_for_Maxwellian_electrons_m³_per_s": {"kT = 2 eV": {"value": 2.4e-16, "with_the_methods'_highest_and_lowest_ionisation_energies": [2.4e-16, 2.9e-16]}, "kT = 3 eV": {"value": 2.5e-15, "with_the_methods'_highest_and_lowest_ionisation_energies": [2.5e-15, 2.7e-15]}, "kT = 5 eV": {"value": 1.9e-14, "with_the_methods'_highest_and_lowest_ionisation_energies": [1.9e-14, 2e-14]}, "kT = 10 eV": {"value": 1.1e-13, "with_the_methods'_highest_and_lowest_ionisation_energies": [1.1e-13, 1.1e-13]}}, "on_G₀W₀'s_levels": {"G₀W₀_levels_[binding_eV,kinetic_eV,electrons,make-up]": [[10.4, 32.3, 2, "67% Cl 3p"], [11.3, 25.9, 2, "100% Cl 3p"], [11.6, 25.6, 6, "96% Cl 3p"], [12.5, 23.5, 2, "89% Cl 3p"], [13.1, 24.6, 4, "96% Cl 3p"], [13.5, 27.3, 2, "70% Cl 3p, 28% Mo 4d"], [14.0, 24.2, 2, "70% Cl 3p, 30% Mo 4d"], [14.0, 29.7, 2, "63% Cl 3p, 27% Mo 4d"], [14.2, 32.0, 2, "53% Mo 4d, 31% Cl 3p"], [14.9, 24.7, 2, "68% Cl 3p"], [15.3, 28.0, 2, "35% Mo 4d, 35% H 1s"], [25.0, 16.2, 6, "93% Cl 3s"], [25.7, 15.1, 2, "81% Cl 3s"], [49.1, 50.2, 6, "98% Mo 4p", "DFT's"], [76.4, 33.3, 2, "97% Mo 4s", "DFT's"]], "BEB_cross_section_Å²": {"12 eV": 0.379, "15 eV": 2.82, "20 eV": 7.87, "30 eV": 14.2, "50 eV": 18.9, "70 eV": 19.7, "100 eV": 18.8, "200 eV": 14.5, "500 eV": 8.36, "1000 eV": 5.02}, "its_peak": {"eV": 68, "Å²": 19.7}, "BEB_rate_coefficient_for_Maxwellian_electrons_m³_per_s": {"kT = 2 eV": 3.9e-16, "kT = 3 eV": 3.7e-15, "kT = 5 eV": 2.7e-14, "kT = 10 eV": 1.4e-13}, "agreement": "Its first level, at 10.42 eV, is within 1% of ωB97M-V's vertical ionisation energy. Its peak is 17% above that on Hartree–Fock's levels, and its rate at kT = 3 eV is 48% above theirs."}, "in_ωB97M-V": {"dipole_moment_D": 0.42, "mean_polarisability_Å³": 16.6}, "atoms_in_ωB97X-D3(BJ)_Å": "Mo 0.000 0.000 0.000; H -0.271 -1.158 -1.102; H -0.713 -1.409 0.363; Cl 1.804 -1.279 0.327; Cl 0.867 0.992 -1.863; Cl -0.372 0.291 2.232; Cl -2.112 0.478 -0.556", "run_times": ["ωB97X-D3(BJ) relaxations of a neutral species, with its vibrations, and its single points in four functionals and with spin–orbit coupling, and its ions at that structure, its Hartree–Fock orbitals and its dipole in small fields, in PySCF (7 atoms): 723 s on 8 vCPUs (AMD EPYC).", "ωB97X-D3(BJ) single points of a neutral and its cation, with the neutral's Hartree–Fock orbitals and G0W0 levels, in PySCF (7 atoms): 132 s on 4 vCPUs (Intel Xeon)."]}